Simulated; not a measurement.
{"formula": "Ba2As6O11", "space_group": "P1", "property": "lattice thermal conductivity", "of": {"temperature_K": 600}, "method": {"name": "the phonons' Boltzmann equation with three-phonon, four-phonon and isotope scattering, and wave-like tunnelling between branches, on forces from r²SCAN", "program": "The DFT code, phono3py 4.13 and FourPhonon 1.3, with our own scripts for the force constants", "known_error": "In our tests near 300 K, some in PBEsol, crystals that were too anharmonic for this method or had imaginary modes came out at 0.3 to 4 times the measured value."}, "notes": ["The crystal is taken as perfectly ordered, and any mixing of its elements on one kind of site, as in a solid solution, would usually lower the conductivity, and greatly if their masses differ widely.", "An element's sites are numbered in the order in which the structure lists them.", "Wavevectors q are in the reciprocal axes of the conventional cell.", "The remaining notes are on the crystal's structure and ground state.", "The gap in r²SCAN is typically 20 to 30% too narrow, by our tests."], "caution": "Some of these results are doubtful; see the notes after them.", "structure": {"cell": {"a": 5.278, "b": 7.129, "c": 9.105, "alpha": 71.04, "beta": 86.42, "gamma": 82.83}, "sites": [["Ba", "1a", 0, 0, 0], ["Ba", "1a", 0.4692, 0.6168, 0.8624], ["As", "1a", 0.0404, 0.897, 0.5439], ["As", "1a", 0.4887, 0.7026, 0.3467], ["As", "1a", 0.499, 0.1804, 0.2658], ["As", "1a", 0.507, 0.166, 0.7059], ["As", "1a", 0.969, 0.4379, 0.1805], ["As", "1a", 0.9818, 0.4286, 0.6164], ["O", "1a", 0.1142, 0.9579, 0.7], ["O", "1a", 0.2365, 0.71, 0.2395], ["O", "1a", 0.2379, 0.2655, 0.1332], ["O", "1a", 0.2361, 0.3325, 0.7545], ["O", "1a", 0.3532, 0.7672, 0.5164], ["O", "1a", 0.5249, 0.9853, 0.881], ["O", "1a", 0.597, 0.9484, 0.2354], ["O", "1a", 0.7231, 0.3052, 0.1222], ["O", "1a", 0.7378, 0.3207, 0.753], ["O", "1a", 0.9052, 0.6612, 0.6535], ["O", "1a", 0.964, 0.62, 0.0066]], "relaxed_in": "r²SCAN", "starting_structure": "a calculated one from the Alexandria database"}, "values": {"conductivity_W_per_m_K": null}, "ground_state": {"method": "r²SCAN", "program": "dft", "energy_above_hull_meV_per_atom": 0, "magnetic_order": "none"}, "notes_on_the_results": {"notes": ["The conductivity isn't settled, since at 600 K the calculated widths of its phonons are on average 21.2% of their frequencies, counting none as over 100%, and we trust this perturbation theory only up to 8%. Without four-phonon scattering, whose calculated rates are unsure once they are so high, the mean width would be 8.6%. The fitted force constants give no imaginary phonon.", "The solution itself came to 0.66 W/(m K), as a mean over directions. That and the figures below may be far off, and count as no values. In our tests, crystals that were too anharmonic mostly came out at 0.4 to 0.9 times their measured conductivities, but CuI at 4 times. The force constants were fitted to the forces in 296 randomly displaced supercells, with Born charges found by perturbation theory with r²SCAN.", "By direction, the solution came to 0.86 W/(m K) along a, 0.67 along b and 0.46 along c, and its principal values are 0.46, 0.64 and 0.89. The lowest lies 8° from c.", "The heat capacity is 2.28 MJ/(m³ K). In displacements as large as classical thermal motion's, the cubic forces are 24% of the harmonic ones. The strongest bonds set that figure, which says little of a loosely held atom. Over all the modes, most of which carry little heat, the phonons' widths are on average 21.2% of their frequencies, and would be 8.6% without four-phonon scattering. Four-phonon collisions make 47% of the scattering of those that carry the heat.", "Half of the heat is carried by phonons below 99 cm⁻¹, and nine tenths below 646, in a spectrum that reaches 848 and whose widest gap runs from 370 to 429. Half is carried by free paths of over 0.36 nm, in modes that hold 3.1% of the heat capacity. Half is carried by phonons that are faster than 1.6 km/s, and half by those that live longer than 0.27 ps. These medians follow whichever modes still carry the heat, so more scattering can raise them.", "By frequency, in steps of 100 cm⁻¹ from zero, the shares of the heat are 50, 14, 5, 4, 5, 7 and 12%, with 3% above 700. By branch, counted from the lowest at each wavevector, the first 6 carry 11, 14, 15, 3, 1 and 1%, and the other 51 together 55%.", "These are the 8 modes with the largest shares of the heat on this mesh of 385 wavevectors, each with its number of equivalent wavevectors, its frequency, speed and lifetime, and their joint share: branch 3 at q = (0, 1/7, 0), ×2, 26 cm⁻¹, 4.0 km/s, 1.9 ps, 3.1%; branch 3 at q = (1/11, 0, 0), ×2, 26 cm⁻¹, 4.1 km/s, 2.0 ps, 2.9%; branch 3 at q = (0, 0, 1/5), ×2, 22 cm⁻¹, 2.7 km/s, 2.6 ps, 2.3%; branch 1 at q = (0, 0, 1/5), ×2, 11 cm⁻¹, 1.5 km/s, 7.4 ps, 1.9%; branch 3 at q = (1/11, 0, −1/5), ×2, 35 cm⁻¹, 3.4 km/s, 1.5 ps, 1.6%; branch 1 at q = (0, 1/7, 1/5), ×2, 16 cm⁻¹, 1.8 km/s, 4.1 ps, 1.5%; branch 2 at q = (1/11, 0, 0), ×2, 14 cm⁻¹, 2.6 km/s, 2.5 ps, 1.5%; branch 2 at q = (0, 0, 1/5), ×2, 14 cm⁻¹, 1.9 km/s, 2.8 ps, 1.1%. The modes nearest Γ also stand for the longer waves that the mesh misses, so their shares, and those of the lowest frequencies, depend on the mesh. The four-phonon rates are sampled at random, so the lifetime and share of a mode that is scattered mostly that way can be far off.", "It would be 26% higher without four-phonon scattering, the same with one isotope of each element, and the same by relaxation times. Tunnelling between modes gives 82% of it, or 0.55 W/(m K), which is left out of the shares of the heat above. In grains of 100 nm, whose walls scatter every phonon, it is 0.66 W/(m K), or 100% as much. That includes 0.55 W/(m K) of tunnelling, which was calculated again with the walls' scattering added to the modes' widths. Of the heat in those grains, tunnelling aside, half is carried below 104 cm⁻¹ and nine tenths below 648, and the lowest three branches carry 39%. With tunnelling, the conductivity within such a grain is 0.85 W/(m K) along a, 0.67 along b and 0.46 along c. Tunnelling isn't calculated again for the mean values without four-phonon scattering and with one isotope of each element, but is held at 0.55 W/(m K).", "By the fitted force constants, the lowest optical mode at Γ is 41 cm⁻¹, with 38% of its kinetic energy on O (19% on O2), 32% on Ba (28% on Ba2) and 30% on As (13% on As2); and the lowest mode of the waves that double the cell, at q = (0, 0, 1/2), is 23 cm⁻¹, with 47% of its kinetic energy on As (12% on As4), 34% on Ba (19% on Ba2 and 15% on Ba1) and 19% on O. Under 40 cm⁻¹ the fit can be off by tens of cm⁻¹, and can hide a weak instability. A mode can be low because its atoms are heavy, so these shares needn't show which atom is held most loosely.", "At 600 K its phonons are strongly damped. Heat then also shifts their frequencies, which is left out, and can change the value by a third or more.", "A separate calculation of its harmonic spectrum, by frozen waves, found no imaginary mode at its own wavevectors."]}, "run_times": {"this_property": ["Drawing of randomly displaced supercells: 5 s on 4 vCPUs (AMD EPYC).", "r²SCAN single point, 230 runs: from 5 s (57 atoms, 6 k-points) to 30 s (95 atoms, 4 k-points) on 16 vCPUs, summing to 51 min.", "r²SCAN single point, 70 runs: from 16 s to 32 s (both of those: 57 atoms, 4 k-points) on 4 vCPUs (Intel Xeon), summing to 27 min.", "r²SCAN DFPT permittivity and Born charges with their ground state (19 atoms, 36 k-points, further k-points of its own for the field's response): 24 s on 16 vCPUs (Intel Xeon).", "phono3py and FourPhonon, phonon Boltzmann transport with three-phonon scattering and randomly sampled four-phonon processes, after a fit of force constants to given forces (19 atoms, 385 three-phonon q-points): 34 min on 32 vCPUs (Intel Xeon).", "Together these used 34 vCPU-hours."]}}